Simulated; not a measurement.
{"formula": "CuFeSe2", "space_group": "P-42m", "property": "relaxed structure and ground state", "method": {"name": "r²SCANh", "program": "dft", "in_general": "The crystal is relaxed with density functional theory in a plane-wave PAW code, using r²SCANh, a hybrid of r²SCAN with a tenth of exact exchange, with spin. DFT starts from a learned potential's guess (PET-MAD or PET-OMat) where that lies near the starting structure, and from the starting structure too where the guess goes far. A few collinear magnetic orders are tried wherever a moment survives, and the relaxation keeps the starting symmetry unless such an order lowers it. All this is at 0 K, for perfectly ordered crystals, without zero-point energy, spin–orbit coupling, a Hubbard U or long-range dispersion forces. Here r²SCAN relaxes each crystal first and searches its magnetic orders. r²SCANh then relaxes it again on a coarser k-mesh, and its energy is corrected to the usual mesh by the change that r²SCAN shows between the two. That leaves an error of about 2 meV per atom in an insulator, and up to 20 in a metal. Where both functionals give a crystal no moments and a gap of over 0.15 eV, and r²SCAN shows that the coarser mesh displaces its structure, that is corrected in the same way.", "caveats": ["X-rays barely tell Cu from Fe. Here Fe is on two sites in equal numbers, as Mössbauer spectra show. The structure was published in P-42c, but lies within 0.1 Å of one in P-42m with half the cell."]}, "caution": "Some of these results are doubtful; see the notes after them.", "values": {"volume_Å3_per_atom": 22.03, "density_g_per_cm3": 5.23, "formation_energy_eV_per_atom": -0.452, "band_gap_eV": 1.43, "least_direct_gap_eV": 1.46, "magnetic_order": "antiferromagnetic", "net_spin_moment_μB_per_formula_unit": 0.0, "largest_atomic_spin_moment_μB": 3.53}, "structure": {"cell": {"a": 5.578, "c": 5.663}, "sites": [["Cu", "2e", 0.5, 0, 0], ["Fe", "1a", 0, 0, 0], ["Fe", "1c", 0, 0, 0.5], ["Se", "4n", 0.2449, 0.2449, 0.2515]], "relaxed_in": "r²SCANh", "starting_structure": "a guess, made by exchanging Cu and Fe in an entry of the Crystallography Open Database", "before_relaxation": {"space_group": "P-42c", "cell": {"a": 5.53, "c": 11.049}, "sites": [["Fe", "2a", 0, 0, 0.25], ["Fe", "2e", 0, 0, 0], ["Cu", "4m", 0, 0.5, 0.0001], ["Se", "8n", 0.2487, 0.2597, 0.1254]]}}, "notes_on_the_results": {"notes": ["Relaxed CuFeSe₂: space group P-42m, 8 atoms in the primitive cell, 22.03 Å³ per atom, 5.23 g/cm³", "The crystal began in space group P-42c with 16 atoms in the primitive cell, and ended within 0.03 Å of this higher symmetry.", "Neighbours: Cu has 4 Se at 2.43 Å and 2 Fe at 2.79 Å [CuSe₄ tetrahedron]. Fe1 has 4 Se at 2.40 Å, 4 Cu at 2.79 Å and 2 Fe at 2.83 Å [FeSe₄ tetrahedron]. Fe2 has 4 Se at 2.39 Å and 2 Fe at 2.83 Å [FeSe₄ tetrahedron]. Se has 2 Fe at 2.39 and 2.40 Å and 2 Cu at 2.43 Å. The shortest Cu–Cu distance is 3.94 Å.", "DFT ends in this structure both from the starting structure and from a learned potential's guess.", "Formation energy: −0.452 eV per atom, from fcc Cu (space group Fm-3m), ferromagnetic bcc Fe (space group Im-3m) and trigonal Se (space group P3_121).", "Magnetism: antiferromagnetic, with no net moment. Spins are opposed in all of the Fe1–Fe2 pairs at 2.83 Å. The spins form alternating (102) layers, 2.5 Å apart. The moments within atomic spheres, whose radii are about 0.4 of each atom's shortest bond and so grow with it, are Fe2 ±3.53; Fe1 ±3.42; Cu ±0.05 and 0.00 μB. r²SCAN searched the magnetic orders from 16 collinear starts, and its best with opposed spins was then relaxed in r²SCANh, as were parallel spins. In r²SCANh it lies 484 meV per Fe below them, give or take 80 on these k-meshes. Only one of the two has a gap, so they may differ in the state of their orbitals and not just in the coupling of their spins. So that difference isn't given as the energy between orders. In r²SCAN itself, the best order with opposed spins lies 374 meV per Fe below parallel spins.", "r²SCAN had relaxed the crystal to 21.46 Å³ per atom.", "In our tests HSE06 gave gaps of over 1 eV to several magnetic chalcogenides of V to Ni that may really be metals. So this one's gap may be false too, and its energy and structure are less sure than usual.", "The first relaxation, in r²SCAN, removed the written distortion, so r²SCANh was also started from the starting structure. That start ended within 4 meV per atom of the first, which is too near to rank them on these k-meshes. The first one's result is given.", "Band gap (r²SCANh): 1.43 eV, indirect. The least direct gap is 1.46 eV. That is in the zone of the magnetic cell, which is twice as large as the crystal's primitive cell and folds its bands. On this structure r²SCAN's gap is 0.58 eV, and its least direct gap is 0.82 eV."], "on_the_method": {"caveats": ["In our tests HSE06 gave gaps of over 1 eV to several magnetic chalcogenides of V to Ni that may really be metals. So this one's gap may be false too, and its energy and structure are less sure than usual."]}}, "run_times": {"this_calculation": ["The learned potential PET-OMat, first guess at the structure, which DFT may not use (16 atoms): 8 s on 4 vCPUs (Intel Xeon).", "r²SCAN single point, 27 runs: from 9 s (16 atoms, 8 k-points, spin-polarised) to 89 s (16 atoms, 128 k-points, spin-polarised, light settings) on 4 vCPUs (AMD EPYC), summing to 15 min.", "r²SCAN single point, 27 runs (spin-polarised): from 20 s (16 atoms, 75 k-points, light settings) to 1.7 min (16 atoms, 100 k-points, light settings) on 16 vCPUs, summing to 22 min.", "r²SCAN relaxation, 7 runs: from 17 s (16 atoms, 75 k-points, spin-polarised, 4 steps) to 4.0 min (32 atoms, 32 k-points, spin-polarised, 6 steps) on 16 vCPUs, summing to 8.9 min.", "r²SCANh single point, 2 runs (32 atoms, spin-polarised): 60 s (4 k-points) and 71 s (8 k-points) on 32 vCPUs (AMD EPYC).", "r²SCANh single point (16 atoms, 18 k-points, spin-polarised): 56 s on 16 vCPUs (Intel Xeon).", "PBEsol+U single point, 4 runs (spin-polarised): from 8 s (16 atoms, 8 k-points) to 17 s (32 atoms, 4 k-points) on 4 vCPUs (AMD EPYC), summing to 49 s.", "r²SCANh single point, 2 runs (32 atoms, spin-polarised): 4.8 min (4 k-points) and 8.2 min (8 k-points) on 32 vCPUs.", "r²SCANh single point, 4 runs (16 atoms, spin-polarised): from 2.2 min (8 k-points) to 10 min (16 k-points) on 16 vCPUs, summing to 20 min.", "PBEsol+U single point, 5 runs (16 atoms, 8 k-points, spin-polarised): 16 s to 1.7 min each on 4 vCPUs (AMD EPYC), summing to 3.1 min.", "PBEsol+U search for the lowest filling of the orbitals, 2 runs (16 atoms, 8 k-points, spin-polarised, light settings): 98 s to 2.1 min each on 4 vCPUs (AMD EPYC).", "r²SCANh relaxation, 2 runs (32 atoms, spin-polarised): 90 s (4 k-points, 4 steps) and 2.8 min (8 k-points, 5 steps) on 32 vCPUs (AMD EPYC).", "r²SCANh relaxation, 2 runs (16 atoms, spin-polarised): 4.3 min (8 k-points, 4 steps) and 30 min (16 k-points, 6 steps) on 16 vCPUs.", "r²SCAN single point with band energies, 3 runs (16 atoms, 120 k-points, spin-polarised): from 26 s (bands at 19 k-points) to 58 s (bands at 85 k-points) on 16 vCPUs (AMD EPYC), summing to 2.1 min.", "r²SCANh single point with band energies (16 atoms, 18 k-points, bands at 6 k-points, spin-polarised): 2.1 min on 16 vCPUs (Intel Xeon).", "Together these used 36 vCPU-hours."]}}